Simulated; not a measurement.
{"series": "Core levels after a step on bare Rh(111): a precursor of Mo dissociates at its bond to Cl", "what_changes": "the rest of the precursor", "about": "These values are gathered from the members' own records, and the series may have further members that aren't given here. A pair of members is compared in the methods that have both. The methods disagree on it if two put it in opposite orders, each by more than any stated margin, and it's otherwise too close to tell if one is within that margin. Signs are counted likewise. A percentage is null where the mean size is within the margin. Agreement between methods doesn't show that they're right.", "quantities": [{"quantity": "Mo 3d5/2 binding energy from the Fermi level, in eV", "methods_and_checks": ["Plane-wave PAW DFT in VASP 6.6.1, as the difference of total energies with and without a core hole, corrected on a surface for the hole's periodic images. Each functional takes the same structure, which r²SCAN+rVV10 in our DFT code relaxed, mostly from a learned potential's proposal. Each element's binding energies are tied to one measured line, so the functionals' agreement on their size shows little, and it's their changes between members that test them. The runs have a frozen core, and on our test molecules r²SCAN's 2p shifts of Al, Si, P and S were on average 6 to 7% larger than all-electron PySCF's, by up to 0.6 eV, and some metals' were off by as large a share or more. A small shift whose initial- and final-state parts nearly cancel can be off by a larger one. A member with unlike atoms of an element gives the sort that its note names. Unless the quantity names an element, that atom can be of another element from one member to the next, as the one that binds comes first. Outside metals each face has its own zero, its vacuum level, so a change of binding energy between faces includes that of their potentials, and spectra wouldn't show it as it stands. Members can differ in their site and coverage, and their own records have the known errors."], "members": [{"member": "MoCl₅", "note": "3d5/2 of Mo in Cl4Mo, bonded to 4 Cl, and to 3 Rh of the surface; its own record has a doubt; its sort is unchecked against measurements", "r²SCAN": 228.42, "RPBE": 228.39, "PBEsol": 228.37}, {"member": "MoOCl₄", "note": "3d5/2 of Mo in Cl3MoO, bonded to O and 3 Cl, and to 3 Rh of the surface; its sort is unchecked against measurements", "r²SCAN": 229.31, "RPBE": 229.17, "PBEsol": 229.16}, {"member": "MoO₂Cl₂", "note": "3d5/2 of Mo in ClMoO2, bonded to 2 O and Cl, and to Rh of the surface; its sort is unchecked against measurements", "r²SCAN": 229.6, "RPBE": 229.42, "PBEsol": 229.38}], "agreement": {"margin": 0.1, "all methods": {"on_each_member's_sign": {"agree": 3, "disagree": 0}, "on_each_pair's_order": {"agree": 3, "disagree": 0}}, "RPBE against r²SCAN": {"on_each_member's_sign": {"agree": 3, "disagree": 0}, "on_each_pair's_order": {"agree": 3, "disagree": 0}, "mean_difference": -0.117, "mean_absolute_difference_as_percent_of_the_mean_size": 0.1, "mean_absolute_difference_in_changes_between_members_as_percent_of_their_mean_size": 12.7}, "PBEsol against r²SCAN": {"on_each_member's_sign": {"agree": 3, "disagree": 0}, "on_each_pair's_order": {"agree": 3, "disagree": 0}, "mean_difference": -0.14, "mean_absolute_difference_as_percent_of_the_mean_size": 0.1, "mean_absolute_difference_in_changes_between_members_as_percent_of_their_mean_size": 14.4}}}, {"quantity": "Cl 2p3/2 binding energy from the Fermi level, in eV", "methods_and_checks": ["Plane-wave PAW DFT in VASP 6.6.1, as the difference of total energies with and without a core hole, corrected on a surface for the hole's periodic images. Each functional takes the same structure, which r²SCAN+rVV10 in our DFT code relaxed, mostly from a learned potential's proposal. Each element's binding energies are tied to one measured line, so the functionals' agreement on their size shows little, and it's their changes between members that test them. The runs have a frozen core, and on our test molecules r²SCAN's 2p shifts of Al, Si, P and S were on average 6 to 7% larger than all-electron PySCF's, by up to 0.6 eV, and some metals' were off by as large a share or more. A small shift whose initial- and final-state parts nearly cancel can be off by a larger one. A member with unlike atoms of an element gives the sort that its note names. Unless the quantity names an element, that atom can be of another element from one member to the next, as the one that binds comes first. Outside metals each face has its own zero, its vacuum level, so a change of binding energy between faces includes that of their potentials, and spectra wouldn't show it as it stands. Members can differ in their site and coverage, and their own records have the known errors."], "members": [{"member": "MoCl₅", "note": "2p3/2 of Cl, bonded to 3 Rh of the surface; its sort is unchecked against measurements", "r²SCAN": 198.5, "RPBE": 198.58, "PBEsol": 198.65}, {"member": "MoOCl₄", "note": "2p3/2 of Cl, bonded to 3 Rh of the surface; its sort is unchecked against measurements", "r²SCAN": 198.5, "RPBE": 198.58, "PBEsol": 198.64}, {"member": "MoO₂Cl₂", "note": "2p3/2 of Cl, bonded to 3 Rh of the surface; its sort is unchecked against measurements", "r²SCAN": 198.51, "RPBE": 198.59, "PBEsol": 198.65}], "agreement": {"margin": 0.1, "all methods": {"on_each_member's_sign": {"agree": 3, "disagree": 0}, "on_each_pair's_order": {"agree": 0, "disagree": 0, "too_close_to_tell": 3}}, "RPBE against r²SCAN": {"on_each_member's_sign": {"agree": 3, "disagree": 0}, "on_each_pair's_order": {"agree": 0, "disagree": 0, "too_close_to_tell": 3}, "mean_difference": 0.08, "mean_absolute_difference_as_percent_of_the_mean_size": 0.0, "mean_absolute_difference_in_changes_between_members_as_percent_of_their_mean_size": null}, "PBEsol against r²SCAN": {"on_each_member's_sign": {"agree": 3, "disagree": 0}, "on_each_pair's_order": {"agree": 0, "disagree": 0, "too_close_to_tell": 3}, "mean_difference": 0.143, "mean_absolute_difference_as_percent_of_the_mean_size": 0.1, "mean_absolute_difference_in_changes_between_members_as_percent_of_their_mean_size": null}}}, {"quantity": "shift from the substrate's own line, of a surface atom that the species has changed, in eV", "methods_and_checks": ["Plane-wave PAW DFT in VASP 6.6.1, as the difference of total energies with and without a core hole, corrected on a surface for the hole's periodic images. Each functional takes the same structure, which r²SCAN+rVV10 in our DFT code relaxed, mostly from a learned potential's proposal. Each element's binding energies are tied to one measured line, so the functionals' agreement on their size shows little, and it's their changes between members that test them. The runs have a frozen core, and on our test molecules r²SCAN's 2p shifts of Al, Si, P and S were on average 6 to 7% larger than all-electron PySCF's, by up to 0.6 eV, and some metals' were off by as large a share or more. A small shift whose initial- and final-state parts nearly cancel can be off by a larger one. A member with unlike atoms of an element gives the sort that its note names. Unless the quantity names an element, that atom can be of another element from one member to the next, as the one that binds comes first. Outside metals each face has its own zero, its vacuum level, so a change of binding energy between faces includes that of their potentials, and spectra wouldn't show it as it stands. Members can differ in their site and coverage, and their own records have the known errors."], "members": [{"member": "MoCl₅", "note": "3d5/2 of surface Rh bonded to 9 Rh, and to Mo of the species; its sort is unchecked against measurements", "r²SCAN": 0.08, "RPBE": 0.09, "PBEsol": 0.08}, {"member": "MoOCl₄", "note": "3d5/2 of surface Rh bonded to 9 Rh, and to Mo of the species; its sort is unchecked against measurements", "r²SCAN": 0.07, "RPBE": 0.04, "PBEsol": 0.01}, {"member": "MoO₂Cl₂", "note": "3d5/2 of surface Rh bonded to 9 Rh, and to O of the species; its sort is unchecked against measurements", "r²SCAN": -0.14, "RPBE": -0.16, "PBEsol": -0.16}], "agreement": {"margin": 0.1, "all methods": {"on_each_member's_sign": {"agree": 1, "disagree": 0, "too_close_to_tell": 2}, "on_each_pair's_order": {"agree": 2, "disagree": 0, "too_close_to_tell": 1}}, "RPBE against r²SCAN": {"on_each_member's_sign": {"agree": 1, "disagree": 0, "too_close_to_tell": 2}, "on_each_pair's_order": {"agree": 2, "disagree": 0, "too_close_to_tell": 1}, "mean_difference": -0.0133, "mean_absolute_difference_as_percent_of_the_mean_size": null, "mean_absolute_difference_in_changes_between_members_as_percent_of_their_mean_size": 18.2}, "PBEsol against r²SCAN": {"on_each_member's_sign": {"agree": 1, "disagree": 0, "too_close_to_tell": 2}, "on_each_pair's_order": {"agree": 2, "disagree": 0, "too_close_to_tell": 1}, "mean_difference": -0.0267, "mean_absolute_difference_as_percent_of_the_mean_size": null, "mean_absolute_difference_in_changes_between_members_as_percent_of_their_mean_size": 27.3}}}, {"quantity": "O 1s binding energy from the Fermi level, in eV", "methods_and_checks": ["Plane-wave PAW DFT in VASP 6.6.1, as the difference of total energies with and without a core hole, corrected on a surface for the hole's periodic images. Each functional takes the same structure, which r²SCAN+rVV10 in our DFT code relaxed, mostly from a learned potential's proposal. Each element's binding energies are tied to one measured line, so the functionals' agreement on their size shows little, and it's their changes between members that test them. The runs have a frozen core, and on our test molecules r²SCAN's 2p shifts of Al, Si, P and S were on average 6 to 7% larger than all-electron PySCF's, by up to 0.6 eV, and some metals' were off by as large a share or more. A small shift whose initial- and final-state parts nearly cancel can be off by a larger one. A member with unlike atoms of an element gives the sort that its note names. Unless the quantity names an element, that atom can be of another element from one member to the next, as the one that binds comes first. Outside metals each face has its own zero, its vacuum level, so a change of binding energy between faces includes that of their potentials, and spectra wouldn't show it as it stands. Members can differ in their site and coverage, and their own records have the known errors."], "members": [{"member": "MoOCl₄", "note": "1s of O in Cl3MoO, bonded to Mo; its sort is unchecked against measurements", "r²SCAN": 529.83, "RPBE": 529.86, "PBEsol": 529.98}, {"member": "MoO₂Cl₂", "note": "1s of O in ClMoO2, bonded to Mo, and to Rh of the surface; its sort is unchecked against measurements", "r²SCAN": 529.9, "RPBE": 529.94, "PBEsol": 530.12}], "agreement": {"margin": 0.1, "all methods": {"on_each_member's_sign": {"agree": 2, "disagree": 0}, "on_each_pair's_order": {"agree": 0, "disagree": 0, "too_close_to_tell": 1}}, "RPBE against r²SCAN": {"on_each_member's_sign": {"agree": 2, "disagree": 0}, "on_each_pair's_order": {"agree": 0, "disagree": 0, "too_close_to_tell": 1}, "mean_difference": 0.035, "mean_absolute_difference_as_percent_of_the_mean_size": 0.0, "mean_absolute_difference_in_changes_between_members_as_percent_of_their_mean_size": null}, "PBEsol against r²SCAN": {"on_each_member's_sign": {"agree": 2, "disagree": 0}, "on_each_pair's_order": {"agree": 0, "disagree": 0, "too_close_to_tell": 1}, "mean_difference": 0.185, "mean_absolute_difference_as_percent_of_the_mean_size": 0.0, "mean_absolute_difference_in_changes_between_members_as_percent_of_their_mean_size": null}}}]}